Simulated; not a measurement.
{"formula": "Rb3HgCl5", "space_group": "I4/mcm", "property": "band gap", "method": {"name": "HSE06, without phonons or spin–orbit coupling, but for the values that name the coupling", "program": "dft", "known_error": "In our tests on 150 semiconductors to which it gave 1 to 4 eV, HSE06 missed the measured gap by 0.3 eV on average, and was up to about 1 eV too narrow in ionic ones."}, "notes": ["The change that spin–orbit coupling makes to the gap is from HSE06 made self-consistent with it.", "Coordinates of k are in the reciprocal axes of the conventional cell."], "values": {"band_gap_eV": 3.91, "gap_type": "indirect", "valence_top_at": "zone-boundary point k = (0, 0, 1)", "conduction_bottom_at": "Γ", "least_direct_gap_eV": 3.97, "least_direct_gap_at": "Γ", "band_gap_with_spin_orbit_eV": 3.91, "least_direct_gap_with_spin_orbit_eV": 3.95}, "structure": {"cell": {"a": 8.563, "c": 15.047}, "sites": [["Rb", "4a", 0, 0, 0.25], ["Rb", "8h", 0.1526, 0.6526, 0], ["Hg", "4b", 0, 0.5, 0.25], ["Cl", "4c", 0, 0, 0], ["Cl", "16l", 0.1604, 0.6604, 0.3535]], "relaxed_in": "r²SCAN+rVV10", "starting_structure": "a calculated one from the Alexandria database"}, "ground_state": {"method": "r²SCAN+rVV10", "program": "dft", "energy_above_hull_meV_per_atom": 28, "band_gap_eV": 2.99, "band_gap_with_spin_orbit_eV": 2.99, "magnetic_order": "none"}, "run_times": {"this_property": ["HSE06 single point with band energies (18 atoms, 16 k-points, bands at 2 k-points): 19 s on 16 vCPUs (AMD EPYC).", "HSE06 single point (18 atoms, 2×2×2 k-mesh): 12 s on 16 vCPUs (AMD EPYC).", "HSE06+SOC single point (18 atoms, 2×2×2 k-mesh): 54 s on 16 vCPUs (Intel Xeon).", "Together these used 23 vCPU-minutes."]}}